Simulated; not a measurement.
{"formula": "Th3N4", "space_group": "R-3m", "property": "dielectric response", "method": {"name": "r²SCAN perturbation theory, at 0 K", "program": "dft", "known_error": "In our tests against measurements, in r²SCAN, electronic permittivities of main-group and closed-shell compounds were typically 4% too high (65 crystals), and static ones over 40 were from 6 to 130% too high, the largest worst (8, mostly measured at room temperature)."}, "notes": ["The indices and the reflectance, at normal incidence, hold well below the gap and above the vibrations, and the polarisability is by Clausius and Mossotti's relation. A single permittivity is a mean over directions, and the single index and the reflectance follow from the mean electronic permittivity. The principal indices are listed lowest first, and the birefringence is their spread.", "Tensors have x along a and y in the plane of a and b, and a Born tensor is that of the atom at its site's listed position, with a row for each direction of the field. An element's sites are numbered in the structure's order.", "The listed frequencies are harmonic, at Γ and transverse, with each degenerate set given once. Stability away from Γ wasn't calculated.", "The values leave out spin–orbit coupling.", "The remaining notes are on the crystal's structure and ground state.", "The gap in r²SCAN is typically 20 to 30% too narrow, by our tests."], "caution": "Some of these results are doubtful; see the notes after them.", "values": {"static_permittivity": 51.2, "electronic_permittivity": 8.05, "ionic_permittivity": 43.1, "refractive_index": 2.84, "principal_refractive_indices": [2.781, 2.866, 2.866], "birefringence": 0.085, "reflectance_below_the_gap": 0.229, "electronic_polarisability_Å3_per_formula_unit": 19.9, "static_permittivity_tensor": [[50.2, 0, 0], [0, 50.2, 0], [0, 0, 53.0]], "electronic_permittivity_tensor": [[8.21, 0, 0], [0, 8.21, 0], [0, 0, 7.73]], "born_charges_e": [{"site": "Th1", "mean": 5.54, "tensor": [[5.86, 0, 0], [0, 5.86, 0], [0, 0, 4.92]]}, {"site": "Th2", "mean": 5.21, "tensor": [[5.44, 0, 0], [0, 5.44, 0], [0, 0, 4.75]]}, {"site": "N1", "mean": -3.98, "tensor": [[-4.24, 0, 0], [0, -4.24, 0], [0, 0, -3.45]]}, {"site": "N2", "mean": -4.01, "tensor": [[-4.13, 0, 0], [0, -4.13, 0], [0, 0, -3.76]]}], "infrared_active_frequencies_cm-1": [62, 117, 189, 192, 444, 542], "permittivity_that_each_adds": [0.0, 0.24, 14.8, 25.2, 2.85, 0.08], "other_optical_frequencies_cm-1": [94, 153, 290, 476, 480, 496], "highest_polar_longitudinal_frequency_cm-1": 627}, "structure": {"cell": {"a": 3.874, "c": 27.468}, "sites": [["Th", "3a", 0, 0, 0], ["Th", "6c", 0, 0, 0.2219], ["N", "6c", 0, 0, 0.1325], ["N", "6c", 0, 0, 0.377]], "relaxed_in": "r²SCAN", "starting_structure": "a measured one from the Crystallography Open Database"}, "ground_state": {"method": "r²SCAN", "program": "dft", "energy_above_hull_meV_per_atom": 0, "magnetic_order": "none"}, "notes_on_the_results": {"notes": ["The k-mesh may be coarse for the vibrations. It wasn't refined further, since a small error in their forces would change the static permittivity by under 4%.", "Of the 43.1 that the ions add to the mean permittivity, 25.2 comes from the vibration at 192 cm⁻¹ (kinetic energy 94% N) and 14.8 from that at 189 cm⁻¹ (91% N). The lowest vibration that adds 0.1 or more is at 117 cm⁻¹ (94% Th), and adds 0.24. The polar vibrations' mean frequency, weighted by what each adds and taken over inverse squares, is 195 cm⁻¹.", "The lowest optical vibration's kinetic energy is 97% Th, and the highest one's 95% N.", "The structure's symmetry forbids piezoelectricity."]}, "run_times": {"this_property": ["r²SCAN DFPT Γ-point phonons, permittivity and Born charges with their ground state (7 atoms, 121 k-points, further k-points of its own for the field's response): 48 s on 4 vCPUs (Intel Xeon)."]}}